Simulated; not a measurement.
{"formula": "Cu2GaAlTe4", "space_group": "I-4", "property": "Pockels effect", "method": {"name": "r²SCAN perturbation theory for χ⁽²⁾, the Raman tensors and the Born charges, and r²SCAN+rVV10 finite displacements for the vibrations at Γ, in a clamped cell at 0 K and at low optical frequency", "program": "The DFT code, with our own scripts for combining those by Veithen, Gonze and Ghosez's formula", "known_error": "In our tests on three crystals whose gaps in r²SCAN are under 1.5 eV, CdSe's r was 0.9 times the measured one, GaAs's 1.4 times, and CuCl's had the wrong sign."}, "notes": ["r is in Voigt's notation, with x, y and z along a, b and c. Symmetry gives the entries that aren't listed, and all change sign in the inverted crystal.", "Each largest value is over all polarisations of the light and directions of the field. The field's sense, which isn't given, is the one that makes r positive, and its parts' signs follow that.", "A field E changes the refractive index n by −n³rE/2.", "The values leave out spin–orbit coupling.", "The remaining notes are on the crystal's structure and ground state.", "r²SCAN+rVV10 puts Cu's and Ag's filled d levels too high, so such a compound's gap is typically 0.6 to 1.1 eV too narrow, and can close.", "With spin–orbit coupling a gap in r²SCAN+rVV10 is usually too narrow, so it needn't be nearer the real one than the gap without."], "caution": "Some of these results are doubtful; see the notes after them.", "values": {"largest_r_pm_per_V": 5.16, "largest_n3r_pm_per_V": 163, "largest_n3r_over_the_permittivity_along_the_field_pm_per_V": 14.0, "of_the_largest_r": {"light_polarised": "at θ = 54° from z and φ = 45° from x", "field": "at θ = 55° from z and φ = 45° from x", "electrons_part_pm_per_V": 4.82, "ions_part_pm_per_V": 0.33, "clamped_permittivity_along_the_field": 11.6, "vibrations_that_give_most": [{"frequency_cm-1": 204, "part_pm_per_V": -0.17, "kinetic_energy": "62% on Ga and 38% on Te"}, {"frequency_cm-1": 177, "part_pm_per_V": 0.15, "kinetic_energy": "55% on Cu and 45% on Te"}, {"frequency_cm-1": 173, "part_pm_per_V": 0.14, "kinetic_energy": "56% on Cu and 44% on Te"}]}, "of_the_largest_n3r_over_the_permittivity": {"light_polarised": "at θ = 53° from z and φ = −45° from x", "field": "at θ = 59° from z and φ = −46° from x", "refractive_index": 3.162, "r_pm_per_V": 5.15, "electrons_part_pm_per_V": 4.82, "ions_part_pm_per_V": 0.33, "clamped_permittivity_along_the_field": 11.6, "vibrations_that_give_most": [{"frequency_cm-1": 204, "part_pm_per_V": -0.15, "kinetic_energy": "62% on Ga and 38% on Te"}, {"frequency_cm-1": 173, "part_pm_per_V": 0.15, "kinetic_energy": "56% on Cu and 44% on Te"}]}, "r_pm_per_V": {"r41": -4.49, "r63": -4.43, "r51": -0.04, "r13": 0.0}, "electrons_parts_pm_per_V": {"r41": -4.18, "r63": -4.17, "r51": 0.06, "r13": 0.06}, "ions_parts_pm_per_V": {"r41": -0.3, "r63": -0.25, "r51": -0.1, "r13": -0.06}, "refractive_indices_for_light_polarised": {"across c": 3.163, "along c": 3.16}}, "structure": {"cell": {"a": 6.009, "c": 11.951}, "sites": [["Cu", "2a", 0, 0, 0], ["Cu", "2c", 0, 0.5, 0.25], ["Ga", "2b", 0, 0, 0.5], ["Al", "2d", 0, 0.5, 0.75], ["Te", "8g", 0.2395, 0.2497, 0.1253]], "relaxed_in": "r²SCAN+rVV10", "starting_structure": "a calculated one from the Open Quantum Materials Database"}, "ground_state": {"method": "r²SCAN+rVV10", "program": "dft", "energy_above_hull_meV_per_atom": 1, "magnetic_order": "none"}, "notes_on_the_results": {"notes": ["The electrons' response keeps r²SCAN's own gap, which is about 1.0 eV on its k-mesh, though a mesh can miss the band edges. The cell is clamped, as above its acoustic resonances, so the part that a piezoelectric strain adds is left out.", "The product n³r is largest for about the same light and field as r.", "The k-points, the basis and the real-space grids leave an error of up to about 10% of the largest entry of χ⁽²⁾ or of the Raman tensors. That is the program's own bound, whose part from the k-points was 2 to 25 times the true error in our tests. Where copper's 3d shell is filled, it lies too high in r²SCAN, which tends to make the gap far too narrow, so the electrons' response may be several times too large."]}, "run_times": {"this_property": ["r²SCAN DFPT Raman tensors and χ⁽²⁾ with their ground state (8 atoms, 4×4×4 k-mesh, 640-point k-mesh for the field's response in a reduced basis): 89 min on 16 vCPUs (Intel Xeon).", "r²SCAN+rVV10 finite-difference Γ-point phonons with their ground state (8 atoms, 5×5×5 k-mesh): 3.0 min on 16 vCPUs (AMD EPYC).", "r²SCAN DFPT permittivity and Born charges with their ground state (8 atoms, 5×5×5 k-mesh, 6×6×6 k-mesh for the field's response in a reduced basis): 3.0 min on 16 vCPUs (Intel Xeon).", "Together these used 25 vCPU-hours."]}}